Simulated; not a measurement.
{"formula": "Ag2MgSiS4", "space_group": "I-4", "property": "point defect", "of": {"defect": "P on Si's site"}, "method": {"name": "r²SCAN supercell at one k-point, searched from several starting structures in PBEsol, corrected for its size, and set against HSE06's band edges", "program": "VASP 6.6.1, with our DFT code for the band edges and the permittivity, and pydefect 0.10.1 for the correction"}, "notes": ["Charges from +1 to −1 were calculated, in a supercell of 48 atoms whose images lie 10.5 Å apart. There, at one mean-value k-point, away from Γ, VASP relaxed ten defect structures with PBEsol, and then, with r²SCAN, the best at each charge that the defect held. A relaxation stops, often at its first step in the second functional, once it is predicted to gain under 4 meV more in the first or 8 meV in the second, and that gain is counted. One that runs out of steps may have up to 50 meV left. The size correction (after Kumagai and Oba) uses a static permittivity of 7.3 to 7.9 by axis.", "The remaining notes are on the crystal's structure and ground state.", "r²SCAN puts Cu's and Ag's filled d levels too high, so such a compound's gap is typically 0.6 to 1.1 eV too narrow, and can close."], "caution": "Some of these results are doubtful; see the notes after them.", "values": {"host_band_gap_eV": 2.93, "stable_charges": [1, 0, -1], "transition_levels": [{"charges": "+1/0", "above_valence_band_eV": 2.18, "below_conduction_band_eV": 0.75}, {"charges": "0/-1", "above_valence_band_eV": 2.21, "below_conduction_band_eV": 0.72}], "formation_energy_with_fermi_level_at_valence_band_top_eV": {"+1": -0.4, "0": 1.78, "-1": 3.99}, "formation_energy_with_fermi_level_in_mid_gap_eV": 1.06, "growth_for_these_energies": {"favours_the_defect": "most", "chemical_potentials_from_elements_at_0_K_eV": {"P": -0.07, "Si": -1.27}, "in_equilibrium_with": ["the phases into which the crystal would decompose, in its place", "solid Ag₁₀Si₃S₁₁ from the Materials Project", "solid Ag₈SiS₆ from the Materials Project", "solid Mg₂SiS₄ from the Materials Project", "solid Ag₂MgP₂S₆ from the Materials Project"]}, "unpaired_electrons": {"+1": 0, "0": 1, "-1": 0}, "capture_of_a_carrier": {"charge_before": 0, "captures": "hole", "zero_phonon_line_eV": 2.18, "relaxation_energy_eV": 0.76, "mean_phonon_energy_meV": 33, "huang_rhys_factor": 22.9, "classical_barrier_to_nonradiative_capture_eV": 0.65, "emission_peak_if_radiative_eV": 1.41, "emission_width_at_300_K_eV": 0.5}}, "structure": {"cell": {"a": 5.714, "c": 10.617}, "sites": [["Ag", "2a", 0, 0, 0], ["Ag", "2c", 0, 0.5, 0.25], ["Mg", "2b", 0, 0, 0.5], ["Si", "2d", 0, 0.5, 0.75], ["S", "8g", 0.2088, 0.276, 0.6348]], "relaxed_in": "r²SCAN", "starting_structure": "a calculated one from the Alexandria database"}, "ground_state": {"method": "r²SCAN", "program": "our DFT code", "energy_above_hull_meV_per_atom": 6, "magnetic_order": "none"}, "notes_on_the_results": {"notes": ["Aligned by the mean electrostatic potential, HSE06's valence-band top lies 0.53 eV below r²SCAN's, and its conduction-band bottom 0.16 eV above r²SCAN's, whose gap is 2.24 eV with the supercell's settings. Unless it is said below, a deep level stays put while those edges move, so its depth changes by that edge's shift.", "At a charge of +1, it has 4 S at 2.07 Å, where Si had 4 S at 2.14 Å. At a charge of 0, with one unpaired electron and 68% of the atoms' spin on one P and two S, it has 4 S at 2.14 to 2.24 Å, where Si had 4 S at 2.14 Å. At a charge of −1, it has 4 S at 2.20 to 2.45 Å, where Si had 4 S at 2.14 Å.", "These energies put the crystal 6 meV per atom above its competing phases of other formulas, which is within the functional's error, so it is taken as level with them, which narrows the chemical potentials' range or fixes them.", "At a charge of 0 the defect can capture a hole from the valence-band top, which frees 2.18 eV. The atoms then move, by 4.2 amu^½ Å in mass-weighted distance, and give 0.76 eV to phonons, so the emission peaks at 1.41 eV. Of that relaxation, 0.10 eV is the correction for the cell's size, mostly for the ions' polarisation beyond it. The motion and its forces are only those within the cell. By the forces that set off that motion, the phonons' mean energy is 33 meV, and so the Huang–Rhys factor is 23. That makes the band 0.38 eV wide at half its height in the cold, and 0.50 eV at 300 K. The two states' parabolas cross 0.65 eV up, which is the classical barrier to capture without light. Any error in HSE06's gap passes into these energies. Stiff modes rule the phonons' mean energy, so the Huang–Rhys factor is a lower bound. In our tests in GaN, this method's emission peaks were 0.15 to 0.9 eV too low.", "These further numbers aren't settled. At a charge of 0 the search for a trapped electron found one that is bound by 1.02 eV, but only 23% of it lies on its leading atom. The distortion that traps the electron costs 0.68 eV, so that its light would peak at 1.23 eV.", "With the Fermi level less than 0.40 eV above the valence-band top its energy is below zero, so it would form until it had pushed the Fermi level back.", "The charge 0 is stable by only 0.01 eV, which is within this method's error, so it may not be stable at all. Only the nearest neighbours are listed, so longer bonds may be left out. HSE06 often makes so wide a gap too narrow, by a few tenths of an eV or, in the widest, by over 2 eV, so levels may lie further from one edge or both than is given, and one just inside the true gap may be missed. The edges' error also passes into the formation energies of charged states, and of those with a shallow or localised carrier."], "on_the_method": {"known_error": "Twenty donors' levels were 0.15 eV from measured ones on average, but the seven deeper than 0.1 eV were 0.4 off and the worst 1.4; formation energies were 0.5 eV off for Schottky and Frenkel pairs, nearly all in halides, and a like calculation of neutral oxygen vacancies was 0.8 eV off."}}, "run_times": {"this_property": ["Our DFT code, r²SCAN single point (8 atoms, 4×4×4 k-mesh): 7 s on 4 vCPUs (Intel Xeon).", "Our DFT code, HSE06 single point with band energies (8 atoms, 4×4×4 k-mesh, bands at 1 k-point): 26 s on 16 vCPUs (Intel Xeon).", "Our DFT code, r²SCAN single point with band energies (8 atoms, 5×5×5 k-mesh, bands at 4 k-points): 6 s on 4 vCPUs (Intel Xeon).", "Our DFT code, r²SCAN DFPT Γ-point phonons, permittivity and Born charges with their ground state (8 atoms, 5×5×5 k-mesh, further k-points of its own for the field's response): 38 s on 16 vCPUs (Intel Xeon).", "pydefect, finite-size charge corrections, 16 runs: 2 to 3 s each on 4 vCPUs, summing to 44 s.", "Its runs, timed or not, include those on the perfect crystal, and any on an element, but not those behind its hull of competing phases."]}}